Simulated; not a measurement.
{"formula": "CdIn2Te4", "space_group": "I-4", "property": "an insulator's quasiparticle gap, as photoemission measures it", "method": {"name": "a repeat of G₀W₀, starting from the crystal as relaxed in r²SCAN+rVV10", "program": "VASP 6.6.1", "settings": {"start": "r²SCAN"}, "as_run": ["G₀W₀ was repeated only on a coarser k-mesh and with the smaller bases, with no estimate of the repeat's own error. The corrections for finer meshes and for the largest basis are our DFT code's in both results, and are unchecked."], "by_quantity": ["band gap, least direct gap: G₀W₀ from r²SCAN"], "the_first_calculation_in_general": "One step of many-body perturbation theory corrects a starting functional's band edges for screened exchange and correlation. Excitons, phonons and spin–orbit coupling, which usually lower absorption edges, are left out. Started from r²SCAN it averaged 0.1 eV above 24 simple solids' measured gaps, and started from HSE06 0.3, scattering by 0.2. From r²SCAN, shallow filled d levels left gaps too narrow, by 1.4 eV in CuCl and 0.5 in ZnO, probably partly because our basis is incomplete. Our DFT code calculates the quasiparticle levels. Our own scripts extrapolate them in plane waves and k-points, interpolate the corrections onto the crystal's denser bands, and for heavy atoms may estimate spin–orbit coupling from its effect in r²SCAN."}, "notes": ["VASP repeated G₀W₀ from r²SCAN on the ground state's structure, with its own PAW files, on 4 k-points. VASP also repeated the runs that extrapolate the basis, up to a cutoff of 165 eV in the screening, on a coarse mesh. The corrections for finer meshes and higher cutoffs are our DFT code's."], "caution": "Some of these results are doubtful; see the notes after them.", "values": {"band_gap_by_G₀W₀_from_r²SCAN_in_eV": 1.9, "least_direct_gap_by_G₀W₀_from_r²SCAN_in_eV": 1.9, "excess_of_the_least_direct_gap_over_the_band_gap_by_G₀W₀_from_r²SCAN_in_eV": 0}, "structure": {"cell": {"a": 6.292, "c": 12.475}, "sites": [["Cd", "2a", 0, 0, 0], ["In", "2b", 0, 0, 0.5], ["In", "2c", 0, 0.5, 0.25], ["Te", "8g", 0.2236, 0.2721, 0.6376]], "relaxed_in": "r²SCAN+rVV10", "starting_structure": "a measured one from the Crystallography Open Database"}, "notes_on_the_results": {"notes": ["Band gap by G₀W₀: 1.90 eV with VASP's runs in place of those of our DFT code, against 1.87 from our DFT code alone.", "G₀W₀ was repeated only on a coarser k-mesh and with the smaller bases, with no estimate of the repeat's own error. The corrections for finer meshes and for the largest basis are our DFT code's in both results, and are unchecked."]}, "run_times": {"this_calculation": ["VASP, G₀W₀@r²SCAN quasiparticle energies with their ground state, 3 runs (7 atoms, 4 k-points): from 7.0 min (640 bands, 100 eV screening cutoff) to 11 min (688 bands, 105 eV screening cutoff) on 16 vCPUs (AMD EPYC), summing to 27 min."]}}